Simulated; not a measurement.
{"formula": "Mg3CrN4", "space_group": "Pmn2_1", "property": "band gap under pressure", "method": {"name": "r²SCAN, from cells of slightly less and more volume with the shape and atoms relaxed, at 0 K", "program": "dft", "known_error": "In our tests of r²SCAN on nine mostly stiff crystals without moments, the gap's dE/d ln V was on average 1.0 eV from the measured one and its dE/dP 7 meV per GPa, though a soft crystal's error per GPa can be many times that."}, "notes": ["The remaining notes are on the crystal's structure and ground state.", "The gap in r²SCAN is typically 20 to 30% too narrow, by our tests."], "values": {"gap_slope_with_pressure_meV_per_GPa": 14.4, "gap_slope_with_log_volume_eV": -1.93, "least_direct_gap_slope_with_log_volume_eV": -1.4, "hydrostatic_bulk_modulus_GPa": 134}, "structure": {"cell": {"a": 6.556, "b": 5.678, "c": 5.147}, "sites": [["Mg", "2a", 0, 0.1525, 0], ["Mg", "4b", 0.247, 0.3282, 0.4983], ["Cr", "2a", 0, 0.8259, 0.4885], ["N", "2a", 0, 0.1176, 0.5916], ["N", "2a", 0, 0.8214, 0.1561], ["N", "4b", 0.2215, 0.6821, 0.5934]], "relaxed_in": "r²SCAN", "starting_structure": "a calculated one from the Alexandria database"}, "ground_state": {"method": "r²SCAN", "program": "dft", "energy_above_hull_meV_per_atom": 0, "band_gap_eV": 2.03, "magnetic_order": "none"}, "notes_on_the_results": {"notes": ["With 2% less and more volume (steps of 0.02 in ln V), and the shape and atoms relaxed, the pressure changes by +2.78 and −2.58 GPa, which is a bulk modulus of 134 GPa. Each 1% of volume changes a by 0.27%, b by 0.27% and c by 0.46%.", "The r²SCAN gap changes by +39 meV when squeezed and by −38 meV when stretched, so dE/d ln V is −1.93 eV and dE/dP is 14.4 meV per GPa.", "The least direct gap changes by +28 meV when squeezed and by −28 meV when stretched, so its dE/d ln V is −1.40 eV and its dE/dP is 10.5 meV per GPa."]}, "run_times": {"this_property": ["r²SCAN relaxation in a fixed cell, 8 runs (16 atoms, 200 k-points): from 14 s (2 steps) to 31 s (5 steps) on 16 vCPUs (AMD EPYC), summing to 3.0 min.", "r²SCAN single point with band energies, 3 runs (16 atoms, 48 k-points, bands at 44 k-points): 16 to 17 s each on 4 vCPUs (AMD EPYC), summing to 49 s.", "Together these used 51 vCPU-minutes."]}}